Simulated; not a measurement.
{"formula": "La3ScIn4", "space_group": "P4/mmm", "property": "Bader charges", "method": {"name": "r²SCAN, with Bader's analysis of the density", "program": "our DFT code", "known_error": "In our tests on over 100 crystals, our DFT code's and VASP's mean charges of an element differed by 0.01 e in the median, and by about 0.3 e at most, in perchlorates, where our DFT code's match a calculation with all the electrons."}, "notes": ["Sites are numbered by element in the order of the structure's list, and are given only where an element's atoms differ by 0.05 e or more.", "A Bader charge is not an oxidation state: in a salt it's usually smaller, and in an alloy it also counts how the atoms share the space.", "Our own script averages the atoms' charges, and gives any maximum of the density on a bond between two like atoms of a non-metal or metalloid to those atoms.", "Electrons between the atoms, as in an electride, count as an atom's unless the density has a maximum there."], "values": {"mean_charges_e": {"La": 1.16, "Sc": 1.37, "In": -1.21}, "charges_of_unlike_sites_e": {"In1": -1.18, "In2": -1.24}, "mean_basin_volumes_Å3": {"La": 26.1, "Sc": 14.0, "In": 34.2}}, "structure": {"cell": {"a": 3.774, "c": 16.081}, "sites": [["La", "1a", 0, 0, 0], ["La", "2g", 0, 0, 0.2654], ["Sc", "1b", 0, 0, 0.5], ["In", "2h", 0.5, 0.5, 0.1334], ["In", "2h", 0.5, 0.5, 0.4009]], "relaxed_in": "r²SCAN", "starting_structure": "a calculated one from the Alexandria database"}, "ground_state": {"method": "r²SCAN", "program": "our DFT code", "energy_above_hull_meV_per_atom": 29, "magnetic_order": "none"}, "run_times": {"this_property": ["Our DFT code, r²SCAN single point with Bader charges (8 atoms, 507 k-points): 14 s on 4 vCPUs (AMD EPYC)."]}}